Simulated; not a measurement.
{"formula": "Zr3AgGa3", "space_group": "C2/m", "property": "optical response and colour of a metal", "method": {"name": "r²SCAN", "program": "dft", "known_error": "In our tests on 21 metals, its reflectance near 633 nm missed the measured one by 4 percentage points in the median, but by 19 to 28 in copper, TiN and AuAl₂, and in an earlier test by 38 in VN."}, "notes": ["The spectrum is that of independent particles, without local fields or spin–orbit coupling. The free electrons' damping isn't calculated, but taken as 0.1 eV. The transitions between bands are smeared by 0.1 eV, and their lifetimes, which would smooth peaks and dips, are left out.", "A reflectance is a flat surface's at normal incidence, and the colour is that of its mirror reflection in daylight. They and ε are means over polarisations. The film is free-standing and has that mean ε, and the sunlight is AM1.5G. The sphere is far smaller than the wavelength, and a value for a range is a mean over photon energy.", "The lowest plasmon is taken as the first energy at which ε₁ rises through zero with an ε₂ under 2, or under 5 if that zero is sharp. The strongest peak of energy loss can lie far higher. Over 8 eV ε₁ often grazes zero, so the plasmon can be many eV wide, and another zero could have counted. Its energy hasn't been tested against measurement."], "values": {"unscreened_plasma_energy_of_free_electrons_eV": 2.53, "least_unscreened_plasma_energy_over_polarisations_eV": 2.23, "polarisation_of_plasmon_and_onset": "in the direction in which the crystal conducts best", "lowest_plasmon_eV": 15.24, "interband_onset_eV": null, "reflectance_percent": {"450 nm": 42, "550 nm": 45, "633 nm": 50, "650 nm": 51}, "permittivity_at_633_nm": {"ε1": -0.47, "ε2": 15}, "interband_ε2": {"0.5 eV": 76, "0.75 eV": 40, "1 eV": 31, "1.25 eV": 23, "1.5 eV": 21, "2 eV": 15, "3 eV": 12, "5 eV": 10}, "plasmonic_quality_−ε1/ε2_at_633_nm": 0.03, "colour_CIELAB": {"L*": 73, "a*": 2, "b*": 4, "C*": 4}, "sunlight_absorbed_by_an_opaque_piece_percent": 47, "daylight_through_a_10_nm_film_percent": 32, "width_of_hyperbolic_range_eV": 0.0, "absorption_of_a_small_sphere_in_water_um2_per_um3": {"400 to 700 nm": 16, "700 to 1350 nm": 6.0}, "mean_interband_ε2_from_800_to_2500_nm": 34}, "structure": {"cell": {"a": 10.434, "b": 4.058, "c": 13.275, "beta": 109.57}, "sites": [["Zr", "4i", 0.0146, 0, 0.3693], ["Zr", "4i", 0.1102, 0, 0.922], ["Zr", "4i", 0.2383, 0, 0.221], ["Ag", "4i", 0.2671, 0, 0.6013], ["Ga", "4i", 0.3799, 0, 0.4488], ["Ga", "4i", 0.3856, 0, 0.9272], ["Ga", "4i", 0.4811, 0, 0.775]], "relaxed_in": "r²SCAN", "starting_structure": "a guess, made by putting other elements into a known structure and scaling its cell"}, "ground_state": {"method": "r²SCAN", "program": "dft", "energy_above_hull_meV_per_atom": 77, "magnetic_order": "none"}, "notes_on_the_results": {"notes": ["The free electrons' plasma energy is 2.53 eV (2.8 at 16° from a, 2.5 along b and 2.2 at 36° from c). The plasmon is given for light polarised in the direction in which the crystal conducts best. That polarisation's ε₁ first rises through zero at 1.06 eV, but with an ε₂ of 25 that is too damped to count as a plasmon. The lowest zero that is sharp, or has little loss, is the plasmon at 15.24 eV.", "Up to 8 eV, the mean ε₂ of the transitions between bands has a local peak of 12 at 6.0 eV. For light polarised in the direction in which the crystal conducts best, the ε₂ of the transitions between bands is already over 1 at 0.3 eV, the lowest energy that is looked at, so no onset is given. A clear window, in which it stays under 1 just above the plasmon, is looked for only where the plasmon lies under 5 eV.", "At 633 nm, by axis, ε is −3.7 + 17i at 34° from a, 0.37 + 12i at 15° from c and 1.9 + 16i along b. Depending on the polarisation, the reflectance runs from 45 to 56%, a contrast of 11 points.", "The absorption of a small sphere of it in water has no strong, clear peak between 0.5 and 5 eV, but rises to 39 μm² per μm³ by 5 eV. The sphere's plasmon needs ε₁ near −3.5 and a small ε₂.", "From 0.61 eV to 2.40 eV, ε₁ is negative for one polarisation and positive for another, and that is the widest of several such stretches. But to count as hyperbolic it has to be larger in size than ε₂ in both, and no such range is 0.05 eV wide. Within that stretch it comes nearest at 1.40 eV, where ε is −6.8 + 18i perpendicular to the ab plane and 7.1 + 23i along b."]}, "run_times": {"this_property": ["r²SCAN single point with independent-particle optics (14 atoms, 288 k-points, 144-point k-mesh for the optics, 202 bands, k·p interpolation between the k-points): 52 s on 16 vCPUs (AMD EPYC)."]}}